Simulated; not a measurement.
{"series": "Ru(C6H6)(chd)* → Ru(C6H6)* + chd* (chd is 1,3-cyclohexadiene, C6H8) (C6H6 is benzene, C6H6) on Ru(10-15)", "what_changes": "the layer that covers the face", "about": "These values are gathered from the members' own records, and the series may have further members that aren't given here. A pair of members is compared in the methods that have both. The methods disagree on it if two put it in opposite orders, each by more than any stated margin, and it's otherwise too close to tell if one is within that margin. Signs are counted likewise. A percentage is null where the mean size is within the margin. Agreement between methods doesn't show that they're right.", "quantities": [{"quantity": "the top above the free molecule, in eV", "methods_and_checks": ["Plane-wave PAW DFT. rev-vdW-DF2 made the structures and vibrations, from starts that learned potentials proposed, and r²SCAN+rVV10, optB88-vdW and RPBE are single points on those structures. optB88-vdW is close kin to rev-vdW-DF2, so their agreement shows little. RPBE has no dispersion, so it binds large fragments too weakly, to the slab and to each other. A star marks what is adsorbed. Energies are electronic, with no zero-point energy unless they say so. PET-MAD ran with D3 dispersion. A covered cell keeps its whole layer, and no barrier to getting through that is counted. Against 15 barriers of small molecules on Ru, Rh, Ir and NiAl, derived from measurements (three are those of functionals that match molecular beams, one of them RPBE), the mean absolute error was 0.41 eV (46% of the mean size) in rev-vdW-DF2, 0.50 (55%) in r²SCAN+rVV10, 0.35 (39%) in optB88-vdW and 0.16 (18%) in RPBE. On average rev-vdW-DF2 put the 7 from the gas 0.56 eV (77%) too low, the 5 splittings on the surface 0.29 eV (31%) too low and the 3 recombinations 0.28 eV (22%) too high. In rev-vdW-DF2, 29 differences between them of over 0.2 eV (0.87 on average) were 58% off, and 86% had the right sign. So rev-vdW-DF2 missed our pass mark (0.2 eV and 25%, with differences under 50% off and 85% right in sign). RPBE met it. Trends between faces are barely tested. No measured case had a halogen, a precursor or a large ligand, or was on Mo or a silicide. That check is of clean faces. Among spectators only two values were checked, water's binding among O on Ru and CO's barrier to burning among O on Rh (with 0.44 of a layer, against the measured 0.5), and the mean absolute error was 0.18 eV (20% of the mean size) in rev-vdW-DF2, 0.33 (37%) in r²SCAN+rVV10, 0.18 (21%) in optB88-vdW and 0.27 (30%) in RPBE. These are too few for a pass."], "members": [{"member": "none", "rev-vdW-DF2": -3.73, "r²SCAN+rVV10": -4.27, "optB88-vdW": -3.57, "RPBE": -0.64}, {"member": "chd*, 2 in the cell, or 1.2 a nm² (chd is 1,3-cyclohexadiene, C6H8)", "note": "The reactants are still whole on both sides of this saddle, so it only changes how they're bound. Its own record lists doubts.", "rev-vdW-DF2": -3.15, "r²SCAN+rVV10": -3.61, "optB88-vdW": -2.98, "RPBE": 0.05}, {"member": "CO*, 10 in the cell, or 5.9 a nm²", "note": "The reactants are still whole on both sides of this saddle, so it only changes how they're bound. Its own record lists doubts.", "rev-vdW-DF2": -2.31, "r²SCAN+rVV10": -2.96, "optB88-vdW": -1.88, "RPBE": 2.3}, {"member": "NH*, 10 in the cell, or 5.9 a nm²", "note": "The reactants are still whole on both sides of this saddle, so it only changes how they're bound. Its own record lists doubts. ", "rev-vdW-DF2": -1.1, "r²SCAN+rVV10": -1.52, "optB88-vdW": -1.01, "RPBE": 2.0}, {"member": "O*, 10 in the cell, or 5.9 a nm²", "note": "In DFT a rough band between a minimum of the reactants and one of the products showed no saddle above both, so the top is the highest minimum on it. Its own record lists doubts. ", "r²SCAN+rVV10": -2.75, "optB88-vdW": -2.63, "RPBE": 0.15}, {"member": "H*, 20 in the cell, or 11.8 a nm²", "note": "Its own record lists doubts.", "rev-vdW-DF2": -2.28, "r²SCAN+rVV10": -2.73, "optB88-vdW": -2.06, "RPBE": 0.84}]}]}